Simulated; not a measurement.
{"material": "amorphous Ge₃₁Sb₁₁S₅₈", "family": "selector and phase-change alloys", "design": {"base": "S", "second": "Sb", "second_percent": 11, "third": "Ge", "third_percent": 31, "fourth": null, "fourth_percent": 0}, "nominal_atomic_percent": {"Ge": 31.0, "S": 58.0, "Sb": 11.0}, "method": "One cell of this glass, which learned potentials quenched from the melt and DFT then relaxed. One cell's values scatter about the glass's. The melts were cooled under a load, which was chosen to bring six trial glasses near their measured densities. So fast a quench leaves more disorder than a real glass has, and the composition may really crystallise or unmix. VASP then calculated the cells in r²SCAN+rVV10 at one k-point, without spin. A cell counts as relaxed if no force is over 0.15 eV/Å. A learned potential proposes how the ions follow a strain or a field, and directions in which it slides are pinned. That can leave one cell's modulus a fifth too high. The moduli are Voigt's averages, an upper bound. Neighbours are counted within 0.4 Å of the sum of their covalent radii but not across four-membered rings, and their means are over the atoms. The mean bond length averages each kind of bond's median. The formation energy is from the elements' crystals and molecules, whose runs had their own cutoff and k-meshes, with no correction. The electrons' responses are plain r²SCAN's. The spectrum is of independent electrons on a finer mesh, with the empty bands raised by HSE06's shift. Tauc's line is fitted where α is 100,000 to 400,000 per cm. The index is at 1550 nm, from that spectrum alone. The index leaves out the defects' absorption, below the Tauc gap or under 0.25 eV in r²SCAN. A nearly gapless cell's index can be a fifth from the others'.", "check_against_measurements": {"summary": "Against measurements on chalcogenide films and glasses, this method's mean error, and its root-mean-square error in a change, were: density 3% low and 4% (32 cases, and 1 with no value); Young's modulus 14% low and 20% (32 cases); index 7% high and 11% (18 cases); dielectric constant κ 4% high and 24% (8 cases, and 2 with no value); Tauc gap 22% low and 29% (27 cases). Over amorphous materials of all sorts, they were 1% high and 2% for 50 bond lengths, and 1% high and 13% for 53 coordination numbers. Between like materials the Tauc gap did no better than predicting no change. There were too few cases to judge dielectric constant κ. No formation energy or thermal conductivity was compared.", "properties": {"density": {"bar": "met", "least_change_taken_as_resolved": "10%"}, "Young's modulus": {"bar": "missed, with an error in a change of 20%, against a bar of 13% and 44% for predicting no change", "least_change_taken_as_resolved": "22%"}, "refractive index": {"bar": "missed, with an error in a change of 11%, against a bar of 3.5% and 22% for predicting no change", "least_change_taken_as_resolved": "13%"}, "mean bond length": {"bar": "missed, with an error in a change of 2.7% among films, against a bar of 2% and 22% for predicting no change", "least_change_taken_as_resolved": "4%"}, "mean coordination number": {"bar": "missed, with an error in a change of 13% (15% among films), against a bar of 10% and 69% for predicting no change", "least_change_taken_as_resolved": "17%"}}, "failed": {"Tauc gap, between like materials": "an error in a change of 29%, against a bar of 9% and 24% for predicting no change"}}, "atoms_in_the_cell": {"Ge": 30, "S": 56, "Sb": 10}, "density_g_per_cm3": 3.423, "youngs_modulus_gpa": 21.373, "mean_coordination": 2.729, "mean_bond_length_angstrom": 2.329, "formation_energy_ev_per_atom": -0.239, "static_dielectric_constant": 12.392, "refractive_index": 2.576, "tauc_gap_ev": 1.638, "bulk_modulus_gpa": 18.219, "shear_modulus_gpa": 8.192, "electronic_dielectric_constant": 6.48, "hse06_gap_between_levels_at_gamma_ev": 1.319, "failures": [], "structure_from_the_learned_potential": {"cubic_cell_side_angstrom": 13.532, "positions_angstrom": {"Ge": [[7.656, 2.952, 3.717], [9.365, 12.544, 5.952], [6.35, 5.958, 2.771], [5.417, 7.564, 7.454], [2.898, 13.052, 1.454], [0.707, 6.643, 7.102], [3.145, 5.158, 12.416], [6.086, 4.142, 0.425], [0.195, 8.532, 4.503], [11.012, 1.802, 4.816], [8.031, 12.689, 10.931], [3.022, 1.048, 5.854], [4.683, 4.468, 5.622], [10.663, 10.396, 13.039], [9.346, 6.073, 9.331], [5.114, 10.659, 0.28], [9.001, 13.104, 1.23], [6.159, 13.377, 6.176], [7.592, 9.02, 1.875], [6.8, 1.554, 11.577], [9.542, 0.843, 7.662], [4.391, 0.819, 9.119], [10.097, 3.573, 11.75], [11.28, 10.725, 8.824], [10.962, 8.272, 2.375], [2.996, 12.025, 11.469], [0.808, 10.573, 13.187], [0.856, 0.99, 3.896], [12.876, 11.767, 6.047], [2.712, 6.353, 5.5]], "S": [[3.631, 2.277, 7.588], [2.2, 6.69, 0.178], [12.307, 10.839, 11.661], [9.741, 3.565, 4.488], [0.898, 0.453, 6.098], [6.853, 11.186, 1.657], [8.739, 10.25, 11.906], [10.392, 10.644, 6.482], [2.242, 3.287, 13.325], [5.058, 12.352, 12.297], [5.102, 5.383, 7.72], [3.821, 8.344, 5.969], [3.276, 10.693, 1.497], [2.712, 12.947, 9.449], [13.285, 4.999, 8.316], [11.375, 2.512, 10.207], [1.752, 7.193, 3.57], [6.225, 13.209, 8.438], [1.513, 12.925, 12.887], [7.957, 3.54, 11.015], [13.246, 11.725, 8.335], [6.463, 1.978, 0.286], [4.8, 8.804, 9.163], [5.427, 8.764, 12.71], [11.314, 6.142, 2.828], [12.756, 2.478, 3.581], [2.597, 5.204, 10.296], [4.169, 12.73, 5.468], [12.625, 9.634, 2.94], [1.095, 8.168, 8.693], [7.872, 5.317, 1.214], [10.43, 7.76, 8.398], [10.26, 13.383, 4.039], [4.707, 4.572, 2.133], [10.524, 5.727, 11.219], [9.554, 0.245, 12.453], [11.539, 1.618, 6.978], [7.417, 7.062, 9.847], [5.358, 5.222, 12.173], [4.751, 2.244, 10.737], [2.774, 2.192, 3.955], [12.485, 7.326, 5.855], [9.998, 12.921, 9.371], [1.198, 10.24, 5.499], [5.763, 8.073, 2.863], [7.367, 11.775, 5.308], [10.862, 8.26, 0.139], [6.814, 1.954, 5.808], [12.712, 1.763, 13.332], [7.301, 8.16, 6.453], [9.15, 8.958, 3.476], [9.342, 4.531, 7.731], [0.85, 12.766, 2.617], [10.715, 11.626, 1.349], [6.993, 5.145, 4.726], [2.261, 9.971, 11.39]], "Sb": [[0.416, 2.983, 11.374], [0.198, 5.83, 10.603], [10.785, 2.962, 0.773], [7.714, 2.805, 8.319], [8.316, 9.021, 8.522], [1.409, 4.917, 1.741], [12.285, 5.427, 0.677], [7.806, 8.085, 12.904], [2.755, 9.739, 7.86], [11.823, 0.237, 11.271]]}}, "structure_relaxed_by_dft": {"cubic_cell_side_angstrom": 13.606, "positions_angstrom": {"Ge": [[7.754, 2.999, 3.833], [9.605, 12.67, 5.9], [6.352, 6.019, 2.931], [5.363, 7.798, 7.432], [2.82, 13.117, 1.454], [0.762, 6.788, 7.036], [3.22, 5.274, 12.437], [6.043, 4.267, 0.548], [0.177, 8.699, 4.382], [11.128, 1.94, 4.853], [7.989, 12.827, 11.914], [3.188, 1.046, 5.969], [4.651, 4.609, 5.762], [10.38, 10.349, 13.055], [9.293, 6.012, 9.376], [4.958, 10.557, 0.319], [8.151, 12.921, 0.963], [6.342, 13.423, 6.34], [7.595, 9.029, 1.877], [6.881, 1.511, 11.996], [9.797, 0.714, 7.76], [4.592, 0.71, 9.265], [10.227, 3.507, 11.762], [11.525, 10.707, 8.698], [11.015, 8.251, 2.286], [3.007, 12.023, 11.561], [0.935, 10.571, 13.407], [0.95, 1.125, 4.002], [13.041, 11.956, 6.021], [2.734, 6.559, 5.377]], "S": [[3.869, 2.221, 7.736], [2.325, 6.761, 0.218], [12.092, 11.002, 11.802], [9.848, 3.71, 4.537], [1.049, 0.447, 6.164], [6.546, 11.128, 1.85], [8.582, 10.0, 11.768], [10.664, 10.742, 6.332], [2.367, 3.387, 13.3], [5.04, 12.29, 12.462], [4.966, 5.629, 7.784], [3.827, 8.555, 5.89], [3.026, 10.651, 1.459], [2.847, 12.954, 9.53], [13.479, 5.078, 8.222], [11.544, 2.593, 10.16], [1.76, 7.377, 3.47], [6.424, 13.163, 8.601], [1.494, 12.953, 12.951], [8.041, 3.411, 11.198], [13.492, 11.807, 8.29], [6.429, 2.117, 0.554], [4.82, 9.134, 9.091], [5.287, 8.649, 12.848], [11.663, 6.176, 2.732], [12.982, 2.703, 3.802], [2.695, 5.481, 10.325], [4.35, 12.801, 5.572], [12.547, 9.776, 2.874], [1.178, 8.288, 8.634], [7.863, 5.372, 1.377], [10.409, 7.629, 8.357], [10.34, 0.042, 3.992], [4.662, 4.709, 2.251], [10.504, 5.712, 11.242], [9.937, 0.482, 12.563], [11.682, 1.696, 7.009], [7.397, 7.103, 9.884], [5.454, 5.228, 12.243], [4.883, 2.087, 10.954], [2.944, 2.211, 4.06], [12.592, 7.517, 5.83], [10.166, 12.727, 9.339], [1.225, 10.422, 5.318], [5.771, 8.127, 2.944], [7.569, 11.856, 5.414], [10.804, 8.208, 0.059], [7.0, 1.94, 6.0], [13.014, 1.894, 13.299], [7.302, 8.234, 6.462], [9.133, 8.586, 3.455], [9.149, 4.454, 7.782], [0.714, 13.094, 2.567], [9.939, 11.452, 1.285], [6.98, 5.178, 4.886], [2.208, 9.988, 11.482]], "Sb": [[0.276, 2.907, 11.174], [0.241, 5.821, 10.569], [11.063, 3.015, 0.648], [7.82, 2.533, 8.524], [8.369, 9.013, 8.548], [1.464, 4.853, 1.578], [12.471, 5.504, 0.504], [7.687, 7.992, 12.957], [2.727, 9.958, 7.748], [11.818, 13.539, 11.125]]}}, "run_times": ["melt and quench on a learned NEP in LAMMPS, and an anneal on PET-MAD-S 1.6, 6 runs (96 to 104 atoms): 959 to 1,275 s each on 4 vCPUs (AMD EPYC).", "r²SCAN+rVV10 relaxation in VASP, 6 runs (96 to 104 atoms): 670 to 1,563 s each on 16 vCPUs (AMD EPYC, Intel Xeon).", "r²SCAN response to a field in VASP, 4 runs (96 to 104 atoms): 1,058 to 2,981 s each on 16 vCPUs (AMD EPYC, Intel Xeon).", "r²SCAN+rVV10 force constants in VASP, 3 runs (96 to 104 atoms): 518 to 879 s each on 16 vCPUs (AMD EPYC, Intel Xeon).", "r²SCAN+rVV10 elastic constants in VASP, 6 runs (96 to 104 atoms): 636 to 1,156 s each on 16 vCPUs (AMD EPYC, Intel Xeon).", "HSE06 levels in VASP, 4 runs (96 to 104 atoms): 107 to 176 s each on 16 vCPUs (AMD EPYC, Intel Xeon).", "r²SCAN optical spectrum in VASP, 4 runs (96 to 104 atoms): 439 to 710 s each on 16 vCPUs (AMD EPYC, Intel Xeon).", "r²SCAN+rVV10 force constants in VASP, with no result: 514 s on 16 vCPUs (AMD EPYC)."]}